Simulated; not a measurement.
{"defect": "a vacancy of O", "place": "9.0 Å from the electrode's outer plane at interface 1, in the amorphous Ta₂O₅", "stack": "amorphous Ta₂O₅ between TiN(001) electrodes", "series": ["A vacancy of O, in a stack of amorphous Ta₂O₅ between TiN(001) electrodes, by its depth", "A vacancy of O in the middle of the oxide, for amorphous Ta₂O₅ between electrodes, by the electrode"], "model": "The clean cell has 270 atoms and an area of 116 Å², with sides of 10.8 and 10.8 Å. It repeats the electrode and the oxide with no vacuum, so it's a shorted capacitor with two interfaces, whose outer planes of metal are 18.3 Å apart. The electrode is 5 atomic planes of rock-salt TiN(001). It has r²SCAN's lattice. The oxide has its exact formula, with no further oxygen for the electrode. So thin a glass lies partly in layers along the electrodes. The learned potential PET-MAD melted the oxide and cooled it over 19 ps to its bulk's density, with springs that kept the electrode whole and the layers from mixing. r²SCAN took the lowest of 3 such stacks, tried 28 local disturbances on it (none of the last round lowered it by over 0.06 eV), and relaxed its atoms and period. It is one model, and a real interface has many structures. A barrier comes from a straight line through the oxide's inner potentials, extended towards the metal, though in a glass they can bend. ", "method": "Plane-wave PAW DFT, with waves that fade out about a cutoff of 510 eV and end at 561, a shifted 2×2×1 k-mesh and 0.2 eV of Gaussian smearing, extrapolated to none. The meta-GGA r²SCAN and the screened hybrid HSE06 each relaxed all the atoms, and the meta-GGA LAK is a single point on r²SCAN's structures. Each functional's last run had a search for lower electronic states, and a free spin unless a note says otherwise. A hybrid gives the oxide the widest gap of these, and is the least suited to the metal. The learned potential PET-MAD relaxed 9 starts at this site. r²SCAN relaxed 2 of the resulting forms and the unrelaxed site, and then the lowest with its ions moved as for a higher and a lower charge. HSE06 began from r²SCAN's lowest, from any near rival of another charge, from the unrelaxed site, and with those moves if a level lay near the Fermi level. Before r²SCAN's lowest form was chosen, another learned potential relaxed 64 distortions of the best so far, and r²SCAN relaxed 1 of the new forms that it gave. The lattice is the clean stack's. Every formation energy includes r²SCAN's step to a 4×4×1 mesh, which is +0.01 eV. The oxide's band edges are its bulk's in the same functional, lined up by the potential at its inner atoms. A glass's lie in the tails of its bands. The cell is neutral, so any charge on the defect comes from the electrodes, whose Fermi level sets it. Every value is for this cell's 8.6 × 10¹³ defects per cm², with no correction to a lone defect. Inside the oxide that density favours smaller charges, lowers a positive defect's levels and raises a negative one's. No value has vibrations or temperature.", "known_errors": "Against 10 measured barriers for electrons, in stacks with stoichiometric interfaces, HSE06 was 1.34 eV off on average (42% of their size), mostly too low. That failed our check, as it did no better between like cases than predicting no change. Against 8 measured barriers for electrons, in stacks with oxidised interfaces, HSE06 was 0.80 eV off on average (25% of their size), mostly too low. That failed our check, as it did no better between like cases than predicting no change. A defect's shift of the barrier had the measured sign in 9 of 9 cases in HSE06, as a median over sites, though 7 of those medians were under 0.1 eV. No formation energy or size of a shift was checked. Where this model's barriers differ from a real gate's, a defect inside the oxide can take another charge there, and its energy differs by about its charge times that. In r²SCAN, doubling the cell's area (at one k-point) lowered the formation energies of charged defects inside the oxide by 0.07 to 0.21 eV in HfO₂ (four cases, averaging 3.5% of their mean size) and by 0.4 to 0.5 eV in SiO₂ (three, 23%). It moved two in amorphous Al₂O₃ by −0.1 and +0.7 eV, the second of which had rebuilt the small cell's glass, and two at an interface by up to 0.06 eV. A harder search, from other random starts, agreed within 0.02 eV in 22 of 23 sampled cases, and lowered one O vacancy in a glass by 1.4 eV (23%). Both used only PET-MAD. Further starts from another learned potential lowered 5 of 50 cases by over 0.1 eV, by a median of 0.4 eV (19%) and up to 4.8, and the method says whether this case had those. No search annealed, so a lower form can still be missed, above all in a glass.", "notes": ["It's only metastable here: a relaxation in which the vacancy hopped or its surroundings rebonded gave a lower formation energy, of about 5.33 eV in r²SCAN.", "In HSE06 and r²SCAN the bonding also changed over 5 Å from the defect (O214–Ta228), which is particular to this model, and the bands' shifts include that dipole.", "In LAK and r²SCAN the oxide's inner atoms hold a little charge at the Fermi level, in the tails of the electrode's states or in states of their own."], "conventions": "A formation energy exchanges atoms with O₂ molecules. Edges and peaks count from the Fermi level, and the near atoms' places from the defect, with z rising through the oxide from interface 1 to 2. The barrier runs from the Fermi level to the oxide's conduction edge, and HSE06's is for its own relaxed stack. The bands' shift fades towards a far electrode because the two are shorted. A peak is one in the density of Kohn–Sham states on the oxide's atoms near the defect, between −5 and +2.8 eV, and isn't a charge transition level. An orbital of both spins that lay wholly on those atoms would count as two states. The defect's charge state counts from the clean site, and is inferred from the count of electrons, the spin and the electrode's gain of Bader electrons, where those agree. Other charge states are given if they were found within 0.7 eV in r²SCAN, or 0.35 in HSE06. The electrode's gain is a tenth to four fifths of the charge, since the oxide's polarisation offsets part of it, and its outer layer can take part. The energy of moving this site's O atom elsewhere is the vacancy's formation energy plus that of the O in its new place, in a separate cell with r²SCAN's structure, so the two don't interact. A negative scavenging energy means that the electrode's interior would take it. An O that is added at the interface often takes another's site and pushes that one along it or into the oxide, so its energy depends on this model's structure.", "the_site_in_the_clean_stack_in_r²SCAN": [{"atom": "O267", "bonds_angstrom": ["Ta 2.01", "Ta 2.09", "Ta 2.18"], "bader_charge": -1.27}], "formation_energy_eV": {"HSE06": 5.08, "LAK": 5.56, "r²SCAN": 5.43}, "inferred_charge_state": {"HSE06": "0", "LAK": "0", "r²SCAN": "0"}, "scavenging_energies_eV": {"on an inner site of the electrode's N, which is pushed towards the interface or into it": {"HSE06": 5.96, "LAK": 6.11, "r²SCAN": 5.92}, "in a vacancy of N that the electrode already has": {"HSE06": 0.91, "LAK": 0.94, "r²SCAN": 0.71}}, "electron_barrier_of_the_clean_interface_eV": {"HSE06": 0.63, "LAK": 0.4, "r²SCAN": 0.38}, "agreement_of_the_functionals": {"formation_energy": "the same sign in all, with a spread of 0.48 eV, or 9% of its mean size"}, "relaxed_structure": {"HSE06": {"bonds_angstrom": {"Ta180": {"O208": 1.82, "O207": 1.86, "O188": 1.92, "O250": 1.94, "O261": 2.04}, "Ta260": {"O161": 1.92, "O163": 1.97, "O207": 1.98, "O133": 2.02, "O263": 2.05}, "Ta135": {"O134": 1.84, "O252": 1.93, "O158": 1.96, "O250": 2.07, "O193": 2.07, "O263": 2.13}}, "distances_across_the_vacancy_angstrom": {"Ta180–Ta260": {"now": 3.81, "clean": 3.26}, "Ta180–Ta135": {"now": 3.54, "clean": 3.33}, "Ta260–Ta135": {"now": 3.85, "clean": 4.02}}, "new_bonds_between_host_atoms_angstrom": {"Ta135–O263": 2.13}, "broken_bonds_angstrom": {"O144–Ta231": 3.02, "O207–Ta223": 3.54, "O214–Ta228": 3.13}, "largest_move_of_a_host_atom_angstrom": {"within 5 Å": 1.37, "beyond": 0.54}, "near_atoms_angstrom": {"O207": [0.82, -0.89, -0.01], "O263": [0.32, 1.51, -0.22], "Ta135": [-1.74, 1.04, -0.51], "O250": [-1.92, -0.74, 0.52], "Ta180": [-0.43, -1.92, 0.93], "Ta260": [2.07, 0.52, -0.6], "O252": [-1.89, -0.14, -2.03], "O193": [-1.79, 1.74, 1.45], "O163": [1.49, 0.38, -2.48], "O188": [0.81, -2.05, 2.39], "O158": [-1.34, 2.3, -1.94], "O161": [3.21, 0.18, 0.91], "O208": [-0.6, -3.3, -0.23], "Ta231": [1.36, 3.25, -0.23], "O245": [-0.44, 0.08, 3.56], "O182": [0.56, -2.44, -2.73], "O154": [1.88, 1.08, 3.06], "O261": [-1.79, -2.55, 2.31], "O134": [-3.41, 1.82, -0.52], "O133": [3.88, 0.66, -1.47]}}, "r²SCAN": {"bonds_angstrom": {"Ta180": {"O208": 1.82, "O207": 1.87, "O188": 1.93, "O250": 1.95, "O261": 2.03}, "Ta260": {"O161": 1.92, "O163": 1.97, "O207": 1.98, "O133": 2.02, "O263": 2.05}, "Ta135": {"O134": 1.85, "O252": 1.94, "O158": 1.96, "O193": 2.07, "O250": 2.08, "O263": 2.14}}, "distances_across_the_vacancy_angstrom": {"Ta180–Ta260": {"now": 3.81, "clean": 3.26}, "Ta180–Ta135": {"now": 3.53, "clean": 3.33}, "Ta260–Ta135": {"now": 3.84, "clean": 4.03}}, "new_bonds_between_host_atoms_angstrom": {"Ta135–O263": 2.14}, "broken_bonds_angstrom": {"O144–Ta231": 2.89, "O207–Ta223": 3.56, "O214–Ta228": 3.02}, "largest_move_of_a_host_atom_angstrom": {"within 5 Å": 1.38, "beyond": 0.46}}}, "other_minima_without_the_electronic_search": {"HSE06": [{"eV_higher": 0.47, "spin_in_the_oxide_muB": 1.0}, {"eV_higher": 0.56}], "r²SCAN": [{"eV_higher": 0.38, "spin_in_the_oxide_muB": 1.0}, {"eV_higher": 0.44}]}, "electrons": {"HSE06": {"oxide_edges_nearest_the_defect_in_the_clean_stack_eV": {"valence": -4.01, "conduction": 0.77}, "those_edges_as_the_layer_of_defects_shifts_them_eV": {"valence": -4.04, "conduction": 0.74}, "peaks_that_it_adds_in_that_gap": [{"eV": -1.74, "state": "filled", "states_on_the_near_atoms": 1.7, "mostly_on": ["Ta260", "Ta231"]}], "bader_electrons_gained_by_the_electrode": -0.02, "bader_charges": {"Ta180": 3.02, "Ta260": 2.53, "Ta135": 3.12}, "their_changes_from_the_clean_stack": {"Ta180": -0.02, "Ta260": -0.61, "Ta135": -0.01}, "spin_on_the_near_atoms_muB": 0.0, "shift_of_the_oxide's_bands_eV_by_distance_from_that_interface": {"4 Å": -0.09, "6 Å": -0.11, "9 Å": 0.0, "12 Å": -0.06, "14 Å": -0.02}}, "LAK": {"oxide_edges_nearest_the_defect_in_the_clean_stack_eV": {"valence": -3.39, "conduction": 0.52}, "those_edges_as_the_layer_of_defects_shifts_them_eV": {"valence": -3.41, "conduction": 0.5}, "peaks_that_it_adds_in_that_gap": [{"eV": -1.41, "state": "filled", "states_on_the_near_atoms": 1.7, "mostly_on": ["Ta260", "Ta231"]}], "bader_electrons_gained_by_the_electrode": -0.04, "bader_charges": {"Ta180": 3.03, "Ta260": 2.55, "Ta135": 3.12}, "their_changes_from_the_clean_stack": {"Ta180": -0.02, "Ta260": -0.61, "Ta135": -0.02}, "spin_on_the_near_atoms_muB": 0.0, "shift_of_the_oxide's_bands_eV_by_distance_from_that_interface": {"4 Å": -0.06, "6 Å": -0.1, "9 Å": 0.0, "12 Å": -0.05, "14 Å": -0.01}}, "r²SCAN": {"oxide_edges_nearest_the_defect_in_the_clean_stack_eV": {"valence": -3.23, "conduction": 0.5}, "those_edges_as_the_layer_of_defects_shifts_them_eV": {"valence": -3.24, "conduction": 0.48}, "peaks_that_it_adds_in_that_gap": [{"eV": -1.23, "state": "filled", "states_on_the_near_atoms": 1.7, "mostly_on": ["Ta260", "Ta231"]}], "bader_electrons_gained_by_the_electrode": -0.04, "bader_charges": {"Ta180": 2.95, "Ta260": 2.49, "Ta135": 3.04}, "their_changes_from_the_clean_stack": {"Ta180": -0.02, "Ta260": -0.59, "Ta135": -0.02}, "spin_on_the_near_atoms_muB": 0.0, "shift_of_the_oxide's_bands_eV_by_distance_from_that_interface": {"4 Å": -0.06, "6 Å": -0.1, "9 Å": 0.0, "12 Å": -0.05, "14 Å": 0.0}}}, "run_times": ["search of the defect's forms with the learned potential PET-MAD, 5 runs (269 to 271 atoms): 127 to 687 s each on 16 vCPUs (Intel Xeon).", "relaxation with r²SCAN, 18 runs (269 to 271 atoms): 133 to 3,360 s each on 16 vCPUs (AMD EPYC, AMD EPYC 9755, Intel Xeon, Intel Xeon 6975P-C, Intel Xeon Platinum 8259CL).", "single point with r²SCAN, 13 runs (269 to 271 atoms): 274 to 2,120 s each on 32 vCPUs (AMD EPYC, AMD EPYC 9755, Intel Xeon).", "relaxation with r²SCAN, 6 runs (269 atoms): 413 to 978 s each on 32 vCPUs (AMD EPYC, Intel Xeon).", "relaxations with a learned potential, and not DFT, 5 runs (269 to 271 atoms): 8 to 17 s each on one shared H100.", "single point with HSE06 (270 atoms): 236 s on one H200.", "relaxation with HSE06 (270 atoms): 2,590 s on 32 vCPUs (Intel Xeon).", "run in the DFT code that needed a larger machine, 6 runs (269 to 271 atoms): 1,549 to 6,436 s each on 60 vCPUs (AMD EPYC, Intel Xeon).", "single point with HSE06, 6 runs (269 to 271 atoms): 221 to 610 s each on one H100.", "relaxation with HSE06, 4 runs (269 to 270 atoms): 365 to 672 s each on one H100.", "relaxation with HSE06, 2 runs (269 atoms): 3,561 to 5,429 s each on 60 vCPUs (Intel Xeon).", "single point with LAK, 7 runs (269 to 271 atoms): 605 to 2,187 s each on 32 vCPUs (AMD EPYC, AMD EPYC 9755, Intel Xeon).", "survey of an interstitial's places with the learned potential PET-MAD, 2 runs (271 atoms): 80 to 199 s each on 16 vCPUs (Intel Xeon).", "single point with PBEsol, 5 runs (269 to 271 atoms): 385 to 1,774 s each on 32 vCPUs (AMD EPYC, Intel Xeon)."]}